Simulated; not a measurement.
{"formula": "Ba2MgSi2O7", "space_group": "P-42_1m", "property": "point defect", "of": {"defect": "P on Si's site"}, "method": {"name": "r²SCAN supercell at one k-point, searched from several starting structures in PBEsol, corrected for its size, and set against HSE06's band edges", "program": "VASP 6.6.1, with our DFT code for the band edges and the permittivity, and pydefect 0.10.1 for the correction", "known_error": "Twenty donors' levels were 0.15 eV from measured ones on average, but the seven deeper than 0.1 eV were 0.4 off and the worst 1.4; formation energies were 0.5 eV off for Schottky and Frenkel pairs, nearly all in halides, and a like calculation of neutral oxygen vacancies was 0.8 eV off."}, "notes": ["Charges from +1 to −1 were calculated, in a supercell of 48 atoms whose images lie 9.8 Å apart. There, at one mean-value k-point, away from Γ, VASP relaxed twelve defect structures with PBEsol, and then, with r²SCAN, the best at each charge that the defect held. A relaxation stops, often at its first step in the second functional, once it is predicted to gain under 4 meV more in the first or 8 meV in the second, and that gain is counted. One that runs out of steps may have up to 50 meV left. The size correction (after Kumagai and Oba) uses a static permittivity of 7.4 to 8.0 by axis.", "The remaining notes are on the crystal's structure and ground state.", "The gap in r²SCAN is typically 20 to 30% too narrow, by our tests."], "caution": "Some of these results are doubtful; see the notes after them.", "structure": {"cell": {"a": 8.214, "c": 5.424}, "sites": [["Ba", "4e", 0.1648, 0.6648, 0.4899], ["Mg", "2a", 0, 0, 0], ["Si", "4e", 0.3629, 0.8629, 0.0448], ["O", "2c", 0, 0.5, 0.8616], ["O", "4e", 0.3593, 0.8593, 0.7487], ["O", "8f", 0.0778, 0.1944, 0.8226]], "relaxed_in": "r²SCAN", "starting_structure": "a calculated one from the Materials Project"}, "values": {"host_band_gap_eV": 6.27, "stable_charges": [1, -1], "further_charges_may_be_stable": true, "transition_levels": [{"charges": "+1/-1", "above_valence_band_eV": 5.23, "below_conduction_band_eV": 1.04}], "formation_energy_with_fermi_level_at_valence_band_top_eV": {"+1": -3.19, "-1": 7.27}, "formation_energy_with_fermi_level_in_mid_gap_eV": -0.05, "growth_for_these_energies": {"favours_the_defect": "most", "chemical_potentials_from_elements_at_0_K_eV": {"P": -0.25, "Si": -1.5}, "in_equilibrium_with": ["solid Mg₂SiO₄ from the Materials Project", "solid BaP₃ from the Materials Project", "solid MgO from the Materials Project", "solid Ba₃(PO₄)₂ from the Materials Project"]}}, "ground_state": {"method": "r²SCAN", "program": "our DFT code", "energy_above_hull_meV_per_atom": 0, "magnetic_order": "none"}, "notes_on_the_results": {"notes": ["Aligned by the mean electrostatic potential, HSE06's valence-band top lies 0.81 eV below r²SCAN's, and its conduction-band bottom 0.29 eV above r²SCAN's, whose gap is 5.17 eV with the supercell's settings. Unless it is said below, a deep level stays put while those edges move, so its depth changes by that edge's shift.", "The level (+1/−1) takes more than one electron at once, but there the charge 0 lies 0.10 eV higher with its electron self-trapped (and its self-interaction taken out), so near that a negative U isn't shown.", "At a charge of +1, it has 4 O at 1.51 to 1.58 Å, where Si had 4 O at 1.61 to 1.67 Å. At a charge of −1, it has 3 O at 1.55 to 1.67 Å, where Si had 4 O at 1.61 to 1.67 Å (of which 1 O is now 3.90 Å away), and lies 0.8 Å off the site, and 2 O atoms have moved 1.2 to 1.5 Å off their sites.", "The following capture's numbers are only for information, and aren't settled, since one of its two states is never stable. At a charge of 0 the defect can capture a hole from the valence-band top, which frees 5.33 eV. The atoms then move, by 2.7 amu^½ Å in mass-weighted distance, and give 2.92 eV to phonons, so the emission peaks at 2.40 eV. Of that relaxation, 0.48 eV is the correction for the cell's size, mostly for the ions' polarisation beyond it. The motion and its forces are only those within the cell. By the forces that set off that motion, the phonons' mean energy is 71 meV, and so the Huang–Rhys factor is 41. That makes the band 1.07 eV wide at half its height in the cold, and 1.14 eV at 300 K. The two states' parabolas cross 0.49 eV up, which is the classical barrier to capture without light. Any error in HSE06's gap passes into these energies. This capture is at the level (+1/0), 5.33 eV above the valence-band top and 0.94 eV below the conduction-band bottom. That isn't among the levels above, since the state at a charge of 0 misses being stable by 0.10 eV where it comes nearest. In that state the electron traps itself. 28% of its orbital is on one P, with 60% in all on three O nearby. The P's 4 bonds to O, of 1.51 to 1.58 Å, lengthen by between 0.07 and 0.18 Å. The P moves 0.32 Å relative to those neighbours.", "With the Fermi level at the valence-band top, the formation energy is 2.14 eV at a charge of 0. By these runs that charge is never stable.", "O₂ is taken as no richer than at 1000 K and 1 bar, and all else is at 0 K. With the Fermi level less than 3.19 eV above the valence-band top its energy is below zero, so it would form until it had pushed the Fermi level back.", "Only the nearest neighbours are listed, so longer bonds may be left out. HSE06 often makes so wide a gap too narrow, by a few tenths of an eV or, in the widest, by over 2 eV, so levels may lie further from one edge or both than is given, and one just inside the true gap may be missed. The edges' error also passes into the formation energies of charged states, and of those with a shallow or localised carrier."]}, "run_times": {"this_property": ["Our DFT code, r²SCAN single point (24 atoms, 24 k-points): 11 s on 4 vCPUs (AMD EPYC).", "Our DFT code, HSE06 single point with band energies (24 atoms, 16 k-points, bands at 1 k-point): 58 s on 16 vCPUs (AMD EPYC).", "Our DFT code, r²SCAN single point with band energies (24 atoms, 54 k-points, bands at 4 k-points): 17 s on 4 vCPUs (AMD EPYC).", "Our DFT code, r²SCAN DFPT Γ-point phonons, permittivity and Born charges with their ground state (24 atoms, 24 k-points, further k-points of its own for the field's response): 50 s on 16 vCPUs (AMD EPYC).", "pydefect, finite-size charge corrections, 15 runs: 2 to 3 s each on 4 vCPUs (AMD EPYC), summing to 33 s.", "Its runs, timed or not, include those on the perfect crystal, and any on an element, but not those behind its hull of competing phases."]}}